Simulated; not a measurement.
{"formula": "Li2HgAlF8", "space_group": "Cmmm", "property": "refractive index and optical absorption", "method": {"name": "r²SCAN by independent particles, moved to HSE06's gap, without excitons, local fields, phonons or spin–orbit coupling", "program": "dft", "known_error": "We have no test on magnets, and in our tests on 54 other crystals with direct gaps over 1.2 eV, it missed the refractive index measured below the gap by 3% on average."}, "notes": ["The onsets share the error of HSE06's gap. We have no test on such magnets, and in our tests on 44 magnetic insulators of 3d metals HSE06 missed the measured gap by 0.7 eV on average.", "The remaining notes are on the crystal's structure and ground state.", "r²SCAN can choose the wrong magnetic order, or give one to a crystal that really has none."], "caution": "Some of these results are doubtful; see the notes after them.", "structure": {"cell": {"a": 6.368, "b": 6.497, "c": 6.444}, "sites": [["Li", "4k", 0, 0, 0.2884], ["Hg", "2b", 0.5, 0, 0], ["Al", "2c", 0.5, 0, 0.5], ["F", "4g", 0.1827, 0, 0], ["F", "4h", 0.2204, 0, 0.5], ["F", "8n", 0, 0.306, 0.2929]], "relaxed_in": "r²SCAN", "starting_structure": "a calculated one from the Alexandria database"}, "values": {"refractive_index_at_long_wavelengths": 2.02, "electronic_permittivity": 4.3, "refractive_index_at_589_nm": 1.53, "refractive_index_at_589_nm_by_polarisation": {"along a": 1.13, "along b": 1.91, "along c": 1.55}, "birefringence_at_long_wavelengths": 1.058, "birefringence_at_589_nm": 0.783, "abbe_number": null, "onset_of_direct_absorption_at_1_per_μm_eV": 1.91, "onset_above_band_gap_eV": 0.04, "onset_of_direct_absorption_at_10_per_μm_eV": 1.91, "direct_absorption_at_589_nm_per_μm": 43, "efficiency_of_an_ideal_solar_cell_0.5_μm_thick_by_direct_absorption_percent": 24.3}, "ground_state": {"method": "r²SCAN", "program": "dft", "energy_above_hull_meV_per_atom": 29, "magnetic_order": "antiferromagnetic"}, "notes_on_the_results": {"notes": ["Every transition is moved up by 1.24 eV, which makes the least direct gap 1.91 eV, as in HSE06. The band gap in HSE06 is 1.87 eV, and without phonons nothing is absorbed between the two.", "The transition across r²SCAN's least direct gap is weak: its Kane energy 2|p|²/m is 0.31 eV, as a mean over polarisations (0.92 along a, 0.00 along b and 0.00 along c). No transition at that point up to 3.0 eV higher has a mean Kane energy of 1 eV. But absorption is strong just above that gap, so the transition across the least direct gap doesn't describe the edge.", "Some polarisation reaches 1 per μm at 1.91 eV, and at 2.12 eV all of them do, a spread of 0.21 eV. By axis, it is first reached at 1.91 eV along a, 2.12 eV along b and 1.91 eV along c.", "Up to 9 eV, the mean ε₂, smoothed by 0.1 eV, has peaks of 16 at 2.0 eV, 2.0 at 4.1 eV and 0.42 at 5.6 eV.", "Light of 589 nm lies above the direct gap, so the index there is the real part of a complex one, which we haven't tested and which can change fast with the wavelength. The mean index doesn't rise from 656 nm to 486, where it is 4.83 and 1.10, so it has no Abbe number.", "The mean indices, the absorption, its onsets and the efficiency are from n and k averaged over the three principal polarisations, whose permittivities are the eigenvalues of the complex tensor. The electronic permittivity is the mean of those eigenvalues in the static limit, and so needn't be the mean index squared. At 589 nm the three polarisations have indices of 1.13, 1.55 and 1.91, and coefficients 4πk/λ of 111, 19 and 0.75 per μm. Where the polarisations differ much, a real film or powder can be far from their mean, depending on its grains' size and orientation. For the first polarisation, ε₁ is negative, and a flat face would reflect 86% of the light, so the coefficient says how fast light dies away inside the crystal, and not how much of a beam is absorbed. Strong transitions at lower photon energies push at least one polarisation's ε₁ near or below zero there. Local fields and those transitions' lifetimes would move and weaken that resonance, so the values at this wavelength are only rough.", "Sunlight (AM1.5G) offers 17.8 mA/cm² above the band gap of 1.87 eV, of which a film 500 nm thick on a mirror, with no reflection at its front, absorbs 16.8. With only the radiative loss of a perfect absorber with that gap, a film's efficiency would be 24.3%. That is as uncertain as the absorption near the edge.", "The shift exceeds the gap that it corrects, so the strength of the absorption near the edge is uncertain. Where that absorption is strong, the index is uncertain too, even at long wavelengths. In a magnet one shift for all transitions is crude, and those within an ion's own shell, which colour many such crystals, are missing. If p, d or f levels of Hg form a band edge, spin–orbit coupling mixes them, which can brighten a weak or forbidden transition, though not one that parity forbids, and can shrink the spread between polarisations.", "The remaining notes are on the crystal's structure and ground state.", "Where a spin is spread over several atoms, as here, the gap in r²SCAN was typically about half of HSE06's in our tests."]}, "run_times": {"this_property": ["HSE06 single point with band energies (24 atoms, 30 k-points, bands at 10 k-points, spin-polarised): 45 s on 16 vCPUs (AMD EPYC).", "r²SCAN single point with independent-particle optics (24 atoms, 128 k-points, 148 bands, k·p interpolation between the k-points, spin-polarised): 65 s on 16 vCPUs (Intel Xeon).", "r²SCAN single point with independent-particle optics (24 atoms, 128 k-points, 1 k-point for the optics, 30 empty bands, spin-polarised): 22 s on 16 vCPUs (Intel Xeon).", "Together these used 35 vCPU-minutes."]}}